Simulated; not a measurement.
{"formula": "YAgTe2O8", "space_group": "I-4", "property": "lattice thermal conductivity", "of": {"temperature_K": 300}, "method": {"name": "the phonons' Boltzmann equation with three-phonon, four-phonon and isotope scattering, and wave-like tunnelling between branches, on forces from r²SCAN", "program": "The DFT code, phono3py 4.13 and FourPhonon 1.3, with our own scripts for the force constants", "known_error": "In our test of r²SCAN near 300 K on 44 crystals that are bonded in three dimensions, it lay typically 13% above single crystals' measured values and 50% above polycrystals', and one in ten was off by a factor of 2."}, "notes": ["The crystal is taken as perfectly ordered, and any mixing of its elements on one kind of site, as in a solid solution, would usually lower the conductivity, and greatly if their masses differ widely.", "The conductivity is a mean over directions, for the perfect lattice as it is at 0 K, whether or not that survives to this temperature.", "The force constants were fitted to the forces in 118 randomly displaced supercells, with Born charges found by perturbation theory with r²SCAN.", "The strongest bonds set the cubic forces' share, which says little of a loosely held atom.", "The carriers' medians are weighted by the heat that each mode carries, and that of the free path needn't be the product of the other two. These medians follow whichever modes still carry the heat, so more scattering can raise them.", "Branches are counted from the lowest at each wavevector.", "The phonons' mesh has 810 wavevectors, and a listed mode's share of the heat is that of all its equivalent wavevectors together. The modes nearest Γ also stand for the longer waves that the mesh misses, so their shares, and those of the lowest frequencies, depend on the mesh.", "Tunnelling between branches is in the conductivity, and is left out of the shares of the heat and of the medians.", "An element's sites are numbered in the order in which the structure lists them.", "Wavevectors q are in the reciprocal axes of the conventional cell.", "The values leave out spin–orbit coupling.", "The remaining notes are on the crystal's structure and ground state.", "r²SCAN puts Cu's and Ag's filled d levels too high, so such a compound's gap is typically 0.8 to 1.5 eV too narrow, and can close."], "values": {"conductivity_W_per_m_K": 2.2, "conductivity_by_axis_W_per_m_K": {"a": 2.4, "b": 2.4, "c": 1.7}, "isotopically_pure_conductivity_W_per_m_K": 2.2, "conductivity_in_100_nm_grains_W_per_m_K": 1.8, "conductivity_by_axis_within_one_100_nm_grain_W_per_m_K": {"a": 2.0, "b": 2.0, "c": 1.4}, "frequency_below_which_heat_is_carried_in_100_nm_grains_cm-1": {"50%": 59, "90%": 240}, "percent_of_heat_by_the_lowest_three_branches_in_100_nm_grains": 65, "lattice_thermal_diffusivity_mm2_per_s": 0.88, "isochoric_heat_capacity_MJ_per_m3_K": 2.46, "heat_carriers": {"median_free_path_nm": 13, "median_speed_km_per_s": 2.3, "median_lifetime_ps": 5.3, "percent_of_heat_capacity_that_carries_half_the_heat": 0.84}, "frequency_below_which_heat_is_carried_cm-1": {"50%": 50, "90%": 206}, "percent_of_heat_by_frequency_cm-1": {"0 to 50": 49, "50 to 100": 26, "100 to 150": 9, "150 to 200": 5, "200 to 250": 4, "250 to 300": 3, "over 300": 4}, "percent_of_heat_by_branch": {"1": 17, "2": 28, "3": 27, "4": 2, "5": 1, "6": 2, "7 to 36": 23}, "modes_that_carry_the_most_heat": [{"branch": 3, "at": "q = (1/9, 0, 0)", "equivalent_wavevectors": 4, "frequency_cm-1": 37, "speed_km_per_s": 5.2, "lifetime_ps": 17, "percent_of_heat": 6.8}, {"branch": 3, "at": "q = (1/9, 0, 1/5)", "equivalent_wavevectors": 8, "frequency_cm-1": 43, "speed_km_per_s": 4.7, "lifetime_ps": 9.2, "percent_of_heat": 4.6}, {"branch": 3, "at": "q = (0, 0, 1/5)", "equivalent_wavevectors": 2, "frequency_cm-1": 27, "speed_km_per_s": 4.5, "lifetime_ps": 30, "percent_of_heat": 3.4}, {"branch": 2, "at": "q = (1/9, 0, 1/5)", "equivalent_wavevectors": 8, "frequency_cm-1": 24, "speed_km_per_s": 2.6, "lifetime_ps": 22, "percent_of_heat": 3.3}, {"branch": 2, "at": "q = (1/9, 0, 0)", "equivalent_wavevectors": 4, "frequency_cm-1": 18, "speed_km_per_s": 2.8, "lifetime_ps": 24, "percent_of_heat": 2.8}, {"branch": 2, "at": "q = (1/9, 1/9, 0)", "equivalent_wavevectors": 4, "frequency_cm-1": 25, "speed_km_per_s": 2.9, "lifetime_ps": 26, "percent_of_heat": 2.6}, {"branch": 1, "at": "q = (1/9, 0, 1/5)", "equivalent_wavevectors": 8, "frequency_cm-1": 20, "speed_km_per_s": 2.4, "lifetime_ps": 16, "percent_of_heat": 2.1}, {"branch": 3, "at": "q = (1/9, 1/9, 1/5)", "equivalent_wavevectors": 8, "frequency_cm-1": 54, "speed_km_per_s": 4.3, "lifetime_ps": 5.4, "percent_of_heat": 2.0}], "heat_capacity_weighted_anharmonic_linewidth_percent_of_frequency": 2.9, "cubic_forces_at_classical_thermal_displacements_percent_of_harmonic": 16, "four_phonon_percent_of_heat_carrying_phonons_scattering": 5, "tunnelling_percent_of_conductivity": 17}, "structure": {"cell": {"a": 5.269, "c": 11.385}, "sites": [["Ag", "2a", 0, 0, 0], ["Y", "2c", 0, 0.5, 0.25], ["Te", "2b", 0, 0, 0.5], ["Te", "2d", 0, 0.5, 0.75], ["O", "8g", 0.1568, 0.2462, 0.4113], ["O", "8g", 0.1779, 0.7422, 0.831]], "relaxed_in": "r²SCAN", "starting_structure": "a calculated one from the Alexandria database"}, "ground_state": {"method": "r²SCAN", "program": "dft", "energy_above_hull_meV_per_atom": 75, "magnetic_order": "none"}, "notes_on_the_results": {"notes": ["The conductivity would be 5% higher without four-phonon scattering, and 1% lower in the relaxation-time approximation.", "Our own correction for the longest sound waves, which phono3py's mesh samples poorly, gives 11% of the conductivity.", "The grains' walls are taken to scatter every phonon. The conductivity in grains includes 0.37 W/(m K) of tunnelling, which was calculated again with the walls' scattering added to the modes' widths. The values by axis within one grain include tunnelling.", "Tunnelling isn't calculated again for the mean values without four-phonon scattering and with one isotope of each element, but is held at 0.37 W/(m K).", "By the fitted force constants, the lowest optical mode at Γ is 82 cm⁻¹, moving the atoms mostly along c, with 46% of its kinetic energy on Te (23% on Te2 and 23% on Te1), 26% on Ag, 18% on Y and 11% on O; and the lowest mode of the waves that double the cell, at the zone-boundary point q = (0, 0, 1), is 50 cm⁻¹, moving the atoms mostly perpendicular to c, with 50% of its kinetic energy on Te (31% on Te2 and 19% on Te1), 18% on Y, 17% on O and 15% on Ag. A mode can be low because its atoms are heavy, so these shares needn't show which atom is held most loosely.", "A separate calculation of its harmonic spectrum, by frozen waves, found no imaginary mode at its own wavevectors."]}, "run_times": {"this_property": ["Drawing of randomly displaced supercells: 2 s on 4 vCPUs (AMD EPYC).", "r²SCAN single point, 112 runs: from 6 s (48 atoms, 12 k-points) to 32 s (60 atoms, 24 k-points) on 16 vCPUs, summing to 22 min.", "r²SCAN single point, 10 runs (36 atoms, 16 k-points): 23 to 29 s each on 4 vCPUs, summing to 4.2 min.", "r²SCAN DFPT permittivity and Born charges with their ground state (12 atoms, 144 k-points, further k-points of its own for the field's response): 29 s on 16 vCPUs (Intel Xeon).", "phono3py and FourPhonon, phonon Boltzmann transport with three-phonon scattering and randomly sampled four-phonon processes, after a fit of force constants to given forces (12 atoms, 810 three-phonon q-points): 4.1 min on 16 vCPUs (AMD EPYC).", "Together these used 7.4 vCPU-hours."]}}